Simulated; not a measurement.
{"formula": "K2LiBO3", "space_group": "C2", "property": "lattice thermal conductivity", "of": {"temperature_K": 300}, "method": {"name": "the phonons' Boltzmann equation with three-phonon, four-phonon and isotope scattering, and wave-like tunnelling between branches, on forces from r²SCAN", "program": "The DFT code, phono3py 4.13 and FourPhonon 1.3, with our own scripts for the force constants", "known_error": "In our test of r²SCAN near 300 K on 7 crystals with such strongly damped phonons, it was typically a factor of 1.4 from the measured value, and mostly too low."}, "notes": ["The conductivity is a mean over directions, for the perfect lattice as it is at 0 K, whether or not that survives to this temperature.", "The force constants were fitted to the forces in 142 randomly displaced supercells, with Born charges found by perturbation theory with r²SCAN.", "The strongest bonds set the cubic forces' share, which says little of a loosely held atom.", "The carriers' medians are weighted by the heat that each mode carries, and that of the free path needn't be the product of the other two. These medians follow whichever modes still carry the heat, so more scattering can raise them.", "Branches are counted from the lowest at each wavevector.", "The phonons' mesh has 630 wavevectors, and a listed mode's share of the heat is that of all its equivalent wavevectors together. The modes nearest Γ also stand for the longer waves that the mesh misses, so their shares, and those of the lowest frequencies, depend on the mesh. The four-phonon rates are sampled at random, so the lifetime and share of a mode that is scattered mostly that way can be far off.", "Tunnelling between branches is in the conductivity, and is left out of the shares of the heat and of the medians.", "An element's sites are numbered in the order in which the structure lists them.", "Wavevectors q are in the reciprocal axes of the conventional cell.", "The remaining notes are on the crystal's structure and ground state.", "The gap in r²SCAN is typically 20 to 30% too narrow, by our tests."], "caution": "Some of these results are doubtful; see the notes after them.", "values": {"conductivity_W_per_m_K": 0.96, "conductivity_by_axis_W_per_m_K": {"a": 1.1, "b": 0.93, "c": 0.93}, "principal_conductivities_W_per_m_K": [0.75, 0.93, 1.2], "isotopically_pure_conductivity_W_per_m_K": 0.97, "conductivity_in_100_nm_grains_W_per_m_K": 0.9, "conductivity_by_axis_within_one_100_nm_grain_W_per_m_K": {"a": 1.1, "b": 0.87, "c": 0.88}, "frequency_below_which_heat_is_carried_in_100_nm_grains_cm-1": {"50%": 62, "90%": 190}, "percent_of_heat_by_the_lowest_three_branches_in_100_nm_grains": 59, "lattice_thermal_diffusivity_mm2_per_s": 0.43, "isochoric_heat_capacity_MJ_per_m3_K": 2.21, "heat_carriers": {"median_free_path_nm": 4.1, "median_speed_km_per_s": 2.4, "median_lifetime_ps": 1.5, "percent_of_heat_capacity_that_carries_half_the_heat": 0.7}, "frequency_below_which_heat_is_carried_cm-1": {"50%": 55, "90%": 178}, "percent_of_heat_by_frequency_cm-1": {"0 to 25": 13, "25 to 50": 34, "50 to 75": 17, "75 to 100": 10, "100 to 125": 7, "125 to 150": 5, "150 to 175": 3, "175 to 200": 2, "200 to 225": 2, "225 to 250": 1, "over 250": 5}, "percent_of_heat_by_branch": {"1": 17, "2": 27, "3": 20, "4": 7, "5": 3, "6": 3, "7 to 42": 24}, "modes_that_carry_the_most_heat": [{"branch": 3, "at": "q = (0, 1/9, 0)", "equivalent_wavevectors": 2, "frequency_cm-1": 33, "speed_km_per_s": 5.2, "lifetime_ps": 6.3, "percent_of_heat": 3.5}, {"branch": 3, "at": "q = (1/5, 0, 0)", "equivalent_wavevectors": 2, "frequency_cm-1": 43, "speed_km_per_s": 5.3, "lifetime_ps": 4.0, "percent_of_heat": 3.1}, {"branch": 2, "at": "q = (0, 1/9, 1/7)", "equivalent_wavevectors": 4, "frequency_cm-1": 30, "speed_km_per_s": 3.1, "lifetime_ps": 8.2, "percent_of_heat": 3.0}, {"branch": 2, "at": "q = (0, 0, 1/7)", "equivalent_wavevectors": 2, "frequency_cm-1": 21, "speed_km_per_s": 3.0, "lifetime_ps": 14, "percent_of_heat": 3.0}, {"branch": 1, "at": "q = (1/5, 0, 0)", "equivalent_wavevectors": 2, "frequency_cm-1": 23, "speed_km_per_s": 2.8, "lifetime_ps": 12, "percent_of_heat": 2.7}, {"branch": 2, "at": "q = (0, 1/9, 0)", "equivalent_wavevectors": 2, "frequency_cm-1": 21, "speed_km_per_s": 3.4, "lifetime_ps": 12, "percent_of_heat": 2.7}, {"branch": 1, "at": "q = (0, 1/9, 1/7)", "equivalent_wavevectors": 4, "frequency_cm-1": 24, "speed_km_per_s": 2.8, "lifetime_ps": 8.6, "percent_of_heat": 2.5}, {"branch": 3, "at": "q = (0, 0, 1/7)", "equivalent_wavevectors": 2, "frequency_cm-1": 35, "speed_km_per_s": 5.3, "lifetime_ps": 3.7, "percent_of_heat": 2.3}], "heat_capacity_weighted_anharmonic_linewidth_percent_of_frequency": 6.7, "cubic_forces_at_classical_thermal_displacements_percent_of_harmonic": 17, "four_phonon_percent_of_heat_carrying_phonons_scattering": 26, "tunnelling_percent_of_conductivity": 43}, "structure": {"cell": {"a": 8.718, "b": 6.062, "c": 7.329, "beta": 102.9}, "sites": [["K", "2a", 0, 0, 0], ["K", "2b", 0, 0.1625, 0.5], ["K", "4c", 0.1741, 0.6646, 0.6764], ["Li", "4c", 0.1354, 0.4066, 0.9687], ["B", "4c", 0.1477, 0.6389, 0.2166], ["O", "4c", 0.0674, 0.4374, 0.2116], ["O", "4c", 0.13, 0.8072, 0.3351], ["O", "4c", 0.2409, 0.6661, 0.0856]], "relaxed_in": "r²SCAN", "starting_structure": "a measured one from the Crystallography Open Database"}, "ground_state": {"method": "r²SCAN", "program": "dft", "energy_above_hull_meV_per_atom": 0, "magnetic_order": "none"}, "notes_on_the_results": {"notes": ["The direction of the lowest principal value lies 27° from the normal to a and b.", "The conductivity would be 23% higher without four-phonon scattering, and unchanged in the relaxation-time approximation.", "Our own correction for the longest sound waves, which phono3py's mesh samples poorly, gives 9% of the conductivity.", "The grains' walls are taken to scatter every phonon. The conductivity in grains includes 0.42 W/(m K) of tunnelling, which was calculated again with the walls' scattering added to the modes' widths. The values by axis within one grain include tunnelling.", "Tunnelling isn't calculated again for the mean values without four-phonon scattering and with one isotope of each element, but is held at 0.42 W/(m K).", "By the fitted force constants, the lowest optical mode at Γ is 71 cm⁻¹, with 89% of its kinetic energy on K (72% on K2 and 13% on K3); and the lowest mode of the waves that double the cell, at the zone-boundary point q = (1, 0, 0), is 40 cm⁻¹, with 83% of its kinetic energy on K (61% on K2 and 15% on K1) and 15% on O. A mode can be low because its atoms are heavy, so these shares needn't show which atom is held most loosely.", "At 300 K its phonons are strongly damped. Heat then also shifts their frequencies, which is left out, and can change the value by a third or more.", "A separate calculation of its harmonic spectrum, by frozen waves, found no imaginary mode at its own wavevectors."]}, "run_times": {"this_property": ["Drawing of randomly displaced supercells: 4 s on 4 vCPUs (AMD EPYC).", "r²SCAN single point, 86 runs: from 6 s (42 atoms, 12 k-points) to 15 s (70 atoms, 2×2×2 k-mesh) on 16 vCPUs (AMD EPYC), summing to 12 min.", "r²SCAN single point, 60 runs: from 9 s (42 atoms, 4 k-points) to 18 s (42 atoms, 2×2×2 k-mesh) on 4 vCPUs (AMD EPYC), summing to 14 min.", "r²SCAN DFPT permittivity and Born charges with their ground state (14 atoms, 48 k-points, further k-points of its own for the field's response): 12 s on 16 vCPUs (AMD EPYC).", "phono3py and FourPhonon, phonon Boltzmann transport with three-phonon scattering and randomly sampled four-phonon processes, after a fit of force constants to given forces (14 atoms, 630 three-phonon q-points): 11 min on 16 vCPUs (AMD EPYC).", "Together these used 7.2 vCPU-hours."]}}